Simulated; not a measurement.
{"material": "amorphous Sc₀.₆Ta₀.₄O₁.₉ on 4H-SiC", "family": "amorphous insulators on GaN and silicon carbide", "design": {"channel": "4H-SiC", "host": "Sc", "guest": "Ta", "share": 0.4, "nitrogen": 0}, "what": "one cell of amorphous Sc₀.₆Ta₀.₄O₁.₉", "formula": "Sc22Ta14O68", "method": "Quenched from the melt with the learned potential PET-MAD, which also gave the vibrations, and relaxed with its cell in r²SCAN (our DFT code). The gap with vibrations is from one snapshot, so its difference from the gap at rest is noisy. A gap is at Γ. It passes over one filled level for every 20 anions, and up to as many empty ones that are spread over fewer than ten atoms. The optical permittivity is from r²SCAN in VASP.", "check_against_measurements": {"summary": "Barriers for holes were compared with 18 photoemission values from three groups, mostly of simple oxides on GaN. A change of insulator within one group's values was 0.63 eV off, against 1.03 eV for predicting no change, but among the metal oxides alone it was hardly better than predicting no change. Barriers for electrons failed the same check (1.6 eV off, no better than no change), and oxynitrides, the interface's own dipole and the other properties are unchecked.", "properties": {"barrier for holes": {"bar": "missed, with an error in a change of 0.63 eV, where 0.5 was allowed and predicting no change gives 1.03", "least_change_taken_as_resolved": "0.65 eV"}}, "failed": {"barrier for electrons": "an error in a change of 1.63 eV, against a bar of 0.50 and 1.60 for predicting no change"}}, "known_limit": "Against 12 measured cases on GaN and SiC, ten of this method's conduction edges were within about 0.8 eV, as often high as low. MgO's was about 3 eV too low, and that of an oxide of Al and Ti 1.5 eV too high. So a change in the barrier for electrons between insulators was no better than predicting none.", "caveats": ["By our own rule, a cell is partly crystallised if its cations' strongest Bragg peak is over half a perfect crystal's. Glassy ones have 0.15 to 0.4 of it, and some lie between.", "The hybrid's gaps of these glasses can miss those of real films by about 2 eV either way. Silica's is 9.9 eV against a measured 8.9 (Afanas'ev and Stesmans, 2000), and MgO's barriers on GaN are 2.3 eV for holes and 0.1 for electrons, against a measured 1.2 and 2.8 (Supardan and colleagues, 2019)."], "quench_ps": 14.1, "partly_crystallised": false, "density_g_cm3": 5.273, "optical_permittivity_zz": 3.9, "gap_ev": {"r2scan": 4.092, "hse06": 5.18, "dielectric_dependent_pbe0": 6.01, "dielectric_dependent_pbe0_with_vibrations": 5.592}, "cations": {"Sc": {"anions_around": 6.045, "median_bond_angstrom": 2.107}, "Ta": {"anions_around": 5.714, "median_bond_angstrom": 1.953}}, "largest_force_left_ev_angstrom": 0.041, "structure_from_learned_potential": {"lattice_angstrom": [[11.334, 0.0, 0.0], [0.0, 11.334, 0.0], [0.0, 0.0, 11.334]], "sites_fractional": [["Sc", 0.9907, 0.1796, 0.9598], ["O", 0.5841, 0.5989, 0.8714], ["O", 0.1244, 0.7805, 0.7463], ["Sc", 0.0483, 0.448, 0.9583], ["O", 0.5203, 0.937, 0.2215], ["O", 0.2476, 0.3917, 0.5522], ["O", 0.5093, 0.0325, 0.6883], ["Ta", 0.6532, 0.3421, 0.2744], ["O", 0.9721, 0.1168, 0.8043], ["O", 0.1194, 0.0405, 0.393], ["O", 0.3688, 0.5914, 0.2228], ["O", 0.3256, 0.8147, 0.1125], ["O", 0.3693, 0.6978, 0.8782], ["O", 0.8893, 0.8691, 0.9033], ["Ta", 0.5846, 0.0975, 0.56], ["Sc", 0.7339, 0.9882, 0.9387], ["Ta", 0.2954, 0.4868, 0.1294], ["O", 0.2864, 0.0699, 0.1554], ["Sc", 0.4656, 0.0575, 0.856], ["Ta", 0.4235, 0.5449, 0.8159], ["O", 0.6177, 0.1709, 0.232], ["Sc", 0.2173, 0.2323, 0.2018], ["Sc", 0.868, 0.0956, 0.6633], ["O", 0.9435, 0.4878, 0.3288], ["O", 0.7522, 0.9961, 0.7588], ["O", 0.7425, 0.4592, 0.7376], ["O", 0.7555, 0.9192, 0.1038], ["Ta", 0.9868, 0.3775, 0.2124], ["O", 0.5059, 0.5678, 0.6703], ["O", 0.0153, 0.1472, 0.5597], ["O", 0.8352, 0.3123, 0.1754], ["O", 0.1751, 0.4225, 0.2268], ["Sc", 0.9344, 0.9388, 0.1233], ["Sc", 0.4593, 0.8114, 0.9857], ["O", 0.55, 0.2614, 0.5751], ["Ta", 0.6791, 0.7282, 0.4508], ["O", 0.8832, 0.0189, 0.273], ["O", 0.3564, 0.3237, 0.1113], ["Ta", 0.144, 0.4681, 0.6475], ["Sc", 0.9117, 0.5738, 0.4857], ["O", 0.5243, 0.3689, 0.3664], ["Sc", 0.6009, 0.5576, 0.0654], ["Sc", 0.8986, 0.3659, 0.7434], ["Ta", 0.8856, 0.7046, 0.9588], ["Ta", 0.4676, 0.306, 0.9684], ["O", 0.7788, 0.697, 0.8125], ["Sc", 0.9602, 0.1255, 0.3846], ["O", 0.3661, 0.189, 0.9249], ["O", 0.339, 0.9529, 0.9338], ["Ta", 0.1653, 0.0674, 0.5819], ["Sc", 0.4446, 0.7642, 0.2516], ["Sc", 0.8428, 0.6035, 0.2056], ["Sc", 0.0591, 0.9471, 0.8313], ["O", 0.9021, 0.7163, 0.598], ["O", 0.4293, 0.4927, 0.996], ["O", 0.2567, 0.5419, 0.7598], ["O", 0.3102, 0.8394, 0.3473], ["O", 0.6649, 0.759, 0.6241], ["O", 0.5705, 0.9308, 0.9222], ["O", 0.541, 0.6875, 0.3838], ["O", 0.2945, 0.1578, 0.5586], ["O", 0.0503, 0.2387, 0.29], ["O", 0.7697, 0.6079, 0.029], ["O", 0.1819, 0.8971, 0.5431], ["O", 0.0743, 0.0327, 0.0125], ["O", 0.5427, 0.7133, 0.1049], ["O", 0.7253, 0.5545, 0.5406], ["Ta", 0.1562, 0.8799, 0.3541], ["O", 0.9667, 0.5076, 0.1041], ["O", 0.836, 0.1168, 0.0169], ["O", 0.6887, 0.5065, 0.2261], ["O", 0.926, 0.7508, 0.1146], ["O", 0.8142, 0.6763, 0.3637], ["O", 0.8007, 0.2592, 0.6536], ["O", 0.6934, 0.8784, 0.396], ["O", 0.7445, 0.0717, 0.5247], ["O", 0.131, 0.8298, 0.962], ["O", 0.6042, 0.363, 0.0792], ["O", 0.4593, 0.3777, 0.8154], ["O", 0.7571, 0.32, 0.4026], ["O", 0.3328, 0.2215, 0.3279], ["O", 0.5959, 0.189, 0.9322], ["Sc", 0.7482, 0.269, 0.0161], ["Sc", 0.6952, 0.3677, 0.5608], ["O", 0.0045, 0.6145, 0.887], ["O", 0.0811, 0.3859, 0.7872], ["O", 0.9764, 0.4435, 0.5956], ["O", 0.0506, 0.7666, 0.4144], ["Sc", 0.6937, 0.9868, 0.2523], ["O", 0.0801, 0.3018, 0.0633], ["Sc", 0.1882, 0.6863, 0.8831], ["Sc", 0.3821, 0.2913, 0.4755], ["Ta", 0.0602, 0.7807, 0.5941], ["Sc", 0.4476, 0.0902, 0.2601], ["O", 0.1167, 0.6178, 0.5737], ["O", 0.4968, 0.0674, 0.4294], ["O", 0.8851, 0.3389, 0.9214], ["O", 0.9656, 0.9225, 0.657], ["Sc", 0.8088, 0.8404, 0.7091], ["O", 0.1967, 0.5462, 0.0072], ["O", 0.1075, 0.8951, 0.1958], ["Ta", 0.6687, 0.6047, 0.7172], ["Ta", 0.2288, 0.9387, 0.0592], ["O", 0.1815, 0.0347, 0.7395]]}, "structure_after_r2scan": {"lattice_angstrom": [[11.018, 0.195, 0.172], [0.195, 11.614, 0.114], [0.172, 0.114, 11.353]], "sites_fractional": [["Sc", 0.0059, 0.1822, 0.9452], ["O", 0.5719, 0.6163, 0.8722], ["O", 0.1239, 0.7618, 0.7483], ["Sc", 0.032, 0.4414, 0.972], ["O", 0.5222, 0.9704, 0.236], ["O", 0.2326, 0.3718, 0.555], ["O", 0.5426, 0.0635, 0.6627], ["Ta", 0.6478, 0.3509, 0.2825], ["O", 0.9514, 0.1845, 0.7827], ["O", 0.1134, 0.0224, 0.3938], ["O", 0.4078, 0.5547, 0.184], ["O", 0.3471, 0.8231, 0.1026], ["O", 0.3598, 0.6804, 0.8759], ["O", 0.8922, 0.8711, 0.9085], ["Ta", 0.6167, 0.1557, 0.552], ["Sc", 0.7158, 0.0145, 0.9421], ["Ta", 0.3052, 0.4563, 0.1223], ["O", 0.2848, 0.0658, 0.1265], ["Sc", 0.4397, 0.0372, 0.8129], ["Ta", 0.4251, 0.5329, 0.8127], ["O", 0.6511, 0.1849, 0.2188], ["Sc", 0.2057, 0.2115, 0.1904], ["Sc", 0.867, 0.1081, 0.6594], ["O", 0.9452, 0.4782, 0.3571], ["O", 0.7634, 0.0105, 0.7642], ["O", 0.7495, 0.4758, 0.7507], ["O", 0.7437, 0.9386, 0.104], ["Ta", 0.9941, 0.3791, 0.2396], ["O", 0.5205, 0.5528, 0.6686], ["O", 0.0195, 0.1427, 0.555], ["O", 0.8352, 0.3209, 0.2088], ["O", 0.1814, 0.4046, 0.2326], ["Sc", 0.9291, 0.9448, 0.1064], ["Sc", 0.4667, 0.7967, 0.9607], ["O", 0.5146, 0.2952, 0.5737], ["Ta", 0.6845, 0.7424, 0.4595], ["O", 0.8904, 0.0175, 0.2624], ["O", 0.3682, 0.2946, 0.0993], ["Ta", 0.134, 0.4552, 0.6546], ["Sc", 0.9099, 0.5713, 0.5048], ["O", 0.4852, 0.3415, 0.3216], ["Sc", 0.5824, 0.5577, 0.0817], ["Sc", 0.8851, 0.3477, 0.7579], ["Ta", 0.875, 0.7088, 0.9689], ["Ta", 0.4936, 0.2933, 0.9541], ["O", 0.7735, 0.7132, 0.8236], ["Sc", 0.9488, 0.1136, 0.3877], ["O", 0.3976, 0.182, 0.8923], ["O", 0.3243, 0.933, 0.9033], ["Ta", 0.1635, 0.0499, 0.5752], ["Sc", 0.4694, 0.8055, 0.2403], ["Sc", 0.8349, 0.6044, 0.2121], ["Sc", 0.0703, 0.9157, 0.8332], ["O", 0.8921, 0.7281, 0.5992], ["O", 0.4212, 0.4652, 0.9753], ["O", 0.2619, 0.5225, 0.7566], ["O", 0.3112, 0.825, 0.3366], ["O", 0.6557, 0.7713, 0.6348], ["O", 0.5615, 0.9339, 0.898], ["O", 0.5509, 0.7152, 0.3784], ["O", 0.2982, 0.132, 0.554], ["O", 0.0459, 0.2281, 0.2963], ["O", 0.7627, 0.6077, 0.0386], ["O", 0.1861, 0.881, 0.5419], ["O", 0.0807, 0.0228, 0.984], ["O", 0.5558, 0.7282, 0.097], ["O", 0.724, 0.5722, 0.5547], ["Ta", 0.1536, 0.8688, 0.347], ["O", 0.9659, 0.5032, 0.1275], ["O", 0.8605, 0.1106, 0.0186], ["O", 0.6745, 0.5108, 0.2364], ["O", 0.9104, 0.7528, 0.1231], ["O", 0.8173, 0.6734, 0.3718], ["O", 0.7443, 0.2569, 0.6585], ["O", 0.7107, 0.8893, 0.408], ["O", 0.7806, 0.1002, 0.4952], ["O", 0.1323, 0.8101, 0.97], ["O", 0.6104, 0.3698, 0.0729], ["O", 0.5143, 0.3757, 0.8084], ["O", 0.7028, 0.3438, 0.4345], ["O", 0.3104, 0.1929, 0.324], ["O", 0.6293, 0.1809, 0.9549], ["Sc", 0.761, 0.2584, 0.0553], ["Sc", 0.6492, 0.4033, 0.603], ["O", 0.9957, 0.6105, 0.9045], ["O", 0.074, 0.3877, 0.8014], ["O", 0.9656, 0.4305, 0.609], ["O", 0.0536, 0.7573, 0.4176], ["Sc", 0.7036, 0.0016, 0.2645], ["O", 0.0805, 0.2913, 0.066], ["Sc", 0.1797, 0.6665, 0.893], ["Sc", 0.3668, 0.2719, 0.4663], ["Ta", 0.0596, 0.7738, 0.5952], ["Sc", 0.4657, 0.1345, 0.2505], ["O", 0.0987, 0.605, 0.583], ["O", 0.5296, 0.1254, 0.4201], ["O", 0.8805, 0.3409, 0.9413], ["O", 0.9716, 0.9198, 0.6619], ["Sc", 0.8038, 0.8536, 0.7173], ["O", 0.1942, 0.5259, 0.0152], ["O", 0.1106, 0.8938, 0.1877], ["Ta", 0.6738, 0.6213, 0.7272], ["Ta", 0.2323, 0.9345, 0.0497], ["O", 0.171, 0.0283, 0.737]]}, "run_times": ["r²SCAN and HSE06 on the channel's crystal in our DFT code (8 atoms): 8 s on 16 vCPUs (Intel Xeon).", "melt, quench and vibrations of the glass with PET-MAD, 6 runs (104 atoms): 848 to 2,731 s each on 4 vCPUs (AMD EPYC, Intel Xeon).", "r²SCAN relaxation of the glass in our DFT code, 6 runs (104 atoms): 116 to 658 s each on 16 vCPUs (AMD EPYC, Intel Xeon).", "levels of the glass in our DFT code, once with HSE06 and twice with dielectric-dependent PBE0, 6 runs (104 atoms): 251 to 586 s each on 16 vCPUs (AMD EPYC, Intel Xeon).", "melt and quench of the insulator on the channel with PET-MAD, 10 runs (273 atoms): 531 to 1,534 s each on 16 vCPUs (AMD EPYC, Intel Xeon).", "r²SCAN relaxation of the stack in our DFT code, 10 runs (369 atoms): 210 to 668 s each on 16 vCPUs (Intel Xeon)."]}